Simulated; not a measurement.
{"material": "amorphous SiO₂/largely crystalline HfO₂ with an oxide layer of 75% Al and 25% Ga", "family": "dipole layers between amorphous silica and largely crystalline hafnia", "design": {"dopant": "Ga", "codopant": "Al", "share": 75}, "added_cations_1e14_per_cm2": {"Al": 5.44, "Ga": 1.81}, "method": "Learned potentials made this structure. NEP89 quenched the two films, and PET-MAD relaxed them, and then, with every mass set to 25 u, melted the middle of the stack at 5000 K, held it at 3200 K for 4.5 ps, cooled it to 1400 K in 9 ps and then to 100 K, and relaxed it. r²SCAN at 500 eV (PAW, Γ point, dipole correction) then relaxed it for up to 12 steps, towards 0.12 eV/Å. Atoms tagged 0 stayed where the potentials put them, and those tagged 2 moved as one body. The undoped stacks' and crystalline oxides' values were calculated beforehand in the DFT code, with the same PAW files. A threshold shift is the vacuum step of a blank, which is the same stack with a layer of HfO₂, less this stack's.", "check_against_measurements": "This method missed its check: for six elements, differences between mean shifts were 0.32 V off, where 0.25 was allowed and predicting no change gives 0.44. That supports a large change's direction, and not its size. The other quantities are unchecked. Measured with Al alone, in other stacks: +40 mV for each 10¹⁴/cm² (Suarez-Segovia et al., IEEE Electron Device Letters), and +0.12 V for 0.56 nm of its oxide (Zheng et al., IEEE Transactions on Electron Devices, 2022). No measured shift was compared for Ga.", "limits": "There is no silicon channel, gate metal or fixed charge, and the layer was put at the interface by hand. The potentials have no explicit long-range electrostatics. PET-MAD's energies favour large dipoles more than r²SCAN's do, so it probably exaggerates differences between layers. The slab's free faces can set its gap. The melt's height is fixed by an assumed volume for each oxide, which the added thickness mostly repeats.", "note": "This is one small glass. Its step scatters from glass to glass by 0.6 to 1.2 V, depending on the layer, so only the mean of many is a prediction. A state's shares are as the DFT code divides it among the atoms, and another division would give other shares.", "zero_of_the_shifts": "The blank only adds HfO₂ to HfO₂, which should shift nothing, yet its vacuum step lies 0.26 ± 0.05 V from that of the stack with no layer, for an unknown cause. So the zero of these shifts is unsure by about that much, and those from the blank were mostly more negative than the measured ones.", "threshold_shift_of_all_cells_V": {"mean": 0.193, "standard_error": 0.076, "cells": 128, "mean_from_the_stack_with_no_layer": 0.458}, "r2SCAN": {"vacuum_step_hafnia_less_silica_eV": -1.652, "slab_gap_eV": 4.235, "highest_filled_state_shares": {"O": 0.95, "Si": 0.01, "Hf": 0.02, "Ga": 0.0, "Al": 0.02}, "lowest_empty_state_shares": {"O": 0.47, "Si": 0.0, "Hf": 0.49, "Ga": 0.03, "Al": 0.0}, "threshold_shift_V": 0.224, "largest_force_left_eV_per_angstrom": 0.112, "dopants": {"Al": {"effective_coordination_number": 4.25, "oxygen_bond_angstrom": 1.797, "share_of_its_oxygens_on_Si": 0.5, "share_of_its_oxygens_on_Hf": 0.4}, "Ga": {"effective_coordination_number": 4.34, "oxygen_bond_angstrom": 1.894, "share_of_its_oxygens_on_Si": 0.25, "share_of_its_oxygens_on_Hf": 0.75}}, "Si_O_Si_bridges": 40, "oxygens_on_one_Si": 16, "O_O_bonds": 0}, "structure_from_the_learned_potentials": {"cell_angstrom": [10.5, 10.5, 29.0], "elements": "O Si Si Si O O O Si O O O Si Si O Si O Si Si Si O Si O O Si O O O Si Si O O O O O Si O O Si O O Si O O O O Si O O Si O O O O Si O Si O O O Si Si O O Si O O O O O O O O O O O O O O O Hf O O O Hf O O O Hf O O Hf O Hf O O O O Hf O O O Hf O O Hf O O Hf Hf Hf O O O Hf O Hf O O O O O Hf Hf Hf Hf O O O Hf Hf O O Hf O O O Hf Hf Hf O Hf O O O Ga O O Al Al Al O O Al O O O O Ga O O O O Al Al", "tags": "00111100000110111001000110100110001110100111110011010100111110001101111012212111111212121221211121122221122121122121221212122111122212221121222111111111111111111111", "positions_angstrom": [[3.377, 3.662, 6.137], [4.443, 4.417, 7.121], [6.885, 6.244, 9.313], [3.976, 0.462, 12.66], [7.708, 4.265, 16.345], [9.372, 6.384, 15.008], [4.053, 10.207, 8.586], [3.452, 9.07, 7.583], [10.32, 10.194, 5.951], [0.429, 7.787, 7.234], [9.6, 4.135, 7.448], [3.968, 7.212, 11.174], [4.822, 10.07, 10.039], [0.727, 4.237, 5.493], [3.357, 3.404, 12.63], [4.093, 0.603, 11.037], [1.009, 7.717, 11.691], [1.226, 7.245, 8.582], [0.24, 4.218, 8.567], [3.326, 4.578, 13.763], [5.361, 7.169, 7.065], [0.87, 9.965, 8.406], [9.397, 2.346, 5.46], [9.542, 9.691, 12.958], [0.629, 1.382, 10.327], [4.699, 8.564, 6.679], [5.113, 9.96, 13.177], [9.644, 3.925, 5.862], [10.428, 0.563, 9.081], [0.254, 9.093, 12.064], [9.003, 0.059, 9.678], [4.219, 6.012, 6.998], [7.773, 5.666, 8.093], [6.551, 6.678, 6.073], [0.521, 2.795, 11.146], [4.325, 3.758, 11.368], [10.367, 3.813, 10.062], [0.819, 9.331, 6.905], [3.971, 2.014, 13.231], [2.749, 7.837, 8.421], [1.814, 3.294, 6.34], [7.534, 6.832, 10.674], [9.907, 2.981, 12.354], [2.551, 10.349, 13.075], [9.76, 2.781, 15.751], [0.382, 6.521, 14.377], [6.019, 4.172, 6.728], [0.948, 5.666, 8.679], [7.797, 0.428, 10.73], [7.634, 1.996, 11.09], [9.992, 1.498, 7.827], [10.26, 0.526, 13.629], [1.41, 1.772, 5.93], [4.477, 4.65, 10.057], [2.364, 9.515, 6.455], [7.235, 5.285, 6.583], [0.4, 6.585, 12.748], [1.908, 3.153, 11.869], [0.739, 7.633, 10.098], [6.554, 5.454, 16.494], [6.818, 6.316, 12.086], [4.112, 3.984, 8.646], [5.928, 7.349, 8.593], [10.37, 1.303, 6.246], [6.048, 4.986, 9.885], [6.424, 10.355, 10.052], [1.483, 3.366, 7.938], [8.248, 10.122, 12.1], [4.574, 8.556, 10.555], [7.365, 4.832, 12.431], [3.576, 6.002, 10.166], [8.346, 4.826, 5.467], [8.626, 8.781, 19.632], [3.301, 5.281, 21.723], [10.3, 0.03, 21.72], [8.767, 1.095, 19.798], [6.799, 7.808, 21.532], [5.279, 6.097, 19.988], [5.007, 4.854, 16.205], [3.36, 6.691, 19.135], [1.58, 10.467, 15.896], [3.126, 4.745, 19.05], [1.51, 7.556, 14.998], [10.301, 3.807, 23.108], [4.863, 8.329, 19.228], [8.549, 2.513, 23.48], [3.172, 2.396, 17.331], [1.55, 1.144, 22.002], [8.582, 3.76, 19.144], [5.049, 7.766, 23.488], [3.301, 3.806, 23.105], [2.922, 6.95, 17.148], [5.052, 1.143, 22.002], [9.325, 8.735, 14.207], [9.964, 6.172, 17.81], [6.942, 9.397, 17.976], [3.299, 2.554, 21.519], [8.868, 10.297, 18.261], [4.645, 1.174, 19.782], [1.554, 4.953, 23.539], [3.3, 0.028, 21.716], [8.55, 6.399, 22.019], [1.549, 2.513, 23.473], [8.13, 2.434, 13.921], [1.208, 2.065, 16.624], [8.55, 10.21, 23.536], [10.301, 5.283, 21.727], [6.822, 7.784, 19.325], [10.299, 9.063, 23.115], [1.599, 8.684, 16.806], [0.978, 5.173, 15.177], [5.05, 2.512, 23.474], [10.293, 2.558, 21.521], [9.845, 4.8, 16.485], [5.051, 4.952, 23.538], [10.09, 7.367, 19.342], [10.291, 7.81, 21.533], [8.548, 7.767, 23.494], [2.456, 9.309, 18.465], [6.799, 2.556, 21.52], [4.354, 7.414, 14.548], [8.55, 1.146, 22.005], [6.851, 4.542, 19.576], [5.052, 6.395, 22.016], [6.802, 3.805, 23.107], [4.714, 10.257, 16.795], [1.481, 6.787, 19.871], [1.296, 2.176, 14.581], [4.241, 10.085, 18.622], [3.3, 9.061, 23.111], [6.802, 5.281, 21.724], [1.551, 10.208, 23.533], [10.163, 2.543, 19.361], [5.049, 10.208, 23.534], [1.548, 7.767, 23.486], [8.552, 4.954, 23.54], [3.288, 6.021, 15.208], [3.384, 2.854, 19.425], [6.8, 9.061, 23.114], [1.622, 1.928, 19.813], [1.55, 6.396, 22.016], [6.801, 0.028, 21.72], [3.298, 7.806, 21.531], [8.328, 6.336, 19.959], [7.746, 2.387, 15.736], [10.355, 8.791, 17.769], [5.964, 1.922, 15.943], [6.433, 10.319, 16.394], [7.99, 3.183, 12.313], [9.975, 2.272, 14.021], [0.568, 3.643, 17.755], [8.024, 0.712, 16.62], [8.012, 7.705, 14.744], [7.062, 7.499, 13.199], [5.487, 3.433, 18.627], [10.46, 1.108, 17.866], [6.881, 6.679, 15.605], [4.895, 3.022, 16.859], [6.802, 9.135, 15.14], [2.613, 7.614, 11.968], [6.741, 5.985, 18.039], [5.176, 6.519, 12.028], [1.471, 0.449, 14.194], [5.622, 8.512, 13.97]]}, "structure_after_r2SCAN": {"cell_angstrom": [10.5, 10.5, 29.0], "elements": "O Si Si Si O O O Si O O O Si Si O Si O Si Si Si O Si O O Si O O O Si Si O O O O O Si O O Si O O Si O O O O Si O O Si O O O O Si O Si O O O Si Si O O Si O O O O O O O O O O O O O O O Hf O O O Hf O O O Hf O O Hf O Hf O O O O Hf O O O Hf O O Hf O O Hf Hf Hf O O O Hf O Hf O O O O O Hf Hf Hf Hf O O O Hf Hf O O Hf O O O Hf Hf Hf O Hf O O O Ga O O Al Al Al O O Al O O O O Ga O O O O Al Al", "tags": "00111100000110111001000110100110001110100111110011010100111110001101111012212111111212121221211121122221122121122121221212122111122212221121222111111111111111111111", "positions_angstrom": [[3.377, 3.662, 6.137], [4.443, 4.417, 7.121], [6.882, 6.243, 9.308], [3.958, 0.46, 12.648], [7.588, 4.122, 16.257], [9.288, 6.303, 14.936], [4.053, 10.207, 8.586], [3.452, 9.07, 7.583], [10.32, 10.194, 5.951], [0.429, 7.787, 7.234], [9.6, 4.135, 7.448], [3.924, 7.195, 11.171], [4.814, 10.055, 10.034], [0.727, 4.237, 5.493], [3.319, 3.386, 12.593], [4.141, 0.62, 11.037], [0.961, 7.632, 11.684], [1.226, 7.245, 8.582], [0.24, 4.218, 8.567], [3.257, 4.572, 13.701], [5.361, 7.169, 7.065], [0.87, 9.965, 8.406], [9.397, 2.346, 5.46], [9.455, 9.608, 12.945], [0.611, 1.376, 10.332], [4.699, 8.564, 6.679], [5.076, 9.959, 13.211], [9.644, 3.925, 5.862], [10.428, 0.563, 9.081], [0.196, 8.981, 12.114], [9.012, 0.018, 9.66], [4.219, 6.012, 6.998], [7.773, 5.666, 8.093], [6.551, 6.678, 6.073], [0.483, 2.791, 11.135], [4.301, 3.745, 11.348], [10.34, 3.81, 10.053], [0.819, 9.331, 6.905], [3.933, 2.012, 13.225], [2.749, 7.837, 8.421], [1.814, 3.294, 6.34], [7.526, 6.817, 10.677], [9.854, 2.963, 12.33], [2.515, 10.346, 12.985], [9.637, 2.615, 15.695], [0.297, 6.356, 14.305], [6.019, 4.172, 6.728], [0.948, 5.666, 8.679], [7.784, 0.364, 10.688], [7.625, 1.933, 11.043], [9.992, 1.498, 7.827], [10.181, 0.471, 13.527], [1.41, 1.772, 5.93], [4.467, 4.653, 10.048], [2.364, 9.515, 6.455], [7.235, 5.285, 6.583], [0.33, 6.451, 12.675], [1.87, 3.143, 11.851], [0.717, 7.635, 10.088], [6.446, 5.317, 16.414], [6.781, 6.281, 12.066], [4.112, 3.984, 8.646], [5.928, 7.349, 8.593], [10.37, 1.303, 6.246], [6.039, 4.99, 9.884], [6.419, 10.288, 10.008], [1.483, 3.366, 7.938], [8.184, 10.021, 12.049], [4.505, 8.56, 10.58], [7.32, 4.79, 12.402], [3.558, 5.998, 10.141], [8.346, 4.826, 5.467], [8.4, 8.57, 19.443], [3.113, 5.094, 21.637], [10.112, -0.157, 21.634], [8.589, 0.912, 19.726], [6.612, 7.622, 21.446], [5.108, 5.885, 19.918], [4.902, 4.724, 16.116], [3.181, 6.457, 19.062], [1.402, 10.323, 15.783], [2.974, 4.522, 18.966], [1.433, 7.386, 14.921], [10.113, 3.62, 23.022], [4.647, 8.058, 19.076], [8.361, 2.326, 23.394], [3.03, 2.24, 17.229], [1.362, 0.957, 21.916], [8.414, 3.58, 19.073], [4.861, 7.579, 23.402], [3.113, 3.619, 23.019], [2.77, 6.793, 17.094], [4.864, 0.956, 21.916], [9.225, 8.717, 14.24], [9.777, 5.992, 17.734], [6.567, 9.455, 18.044], [3.111, 2.368, 21.433], [8.677, 10.156, 18.181], [4.481, 0.969, 19.683], [1.366, 4.767, 23.453], [3.112, -0.159, 21.63], [8.362, 6.212, 21.934], [1.362, 2.326, 23.387], [8.038, 2.352, 13.842], [1.063, 1.877, 16.564], [8.363, 10.023, 23.45], [10.113, 5.096, 21.641], [6.604, 7.586, 19.251], [10.111, 8.876, 23.029], [1.482, 8.577, 16.749], [0.827, 4.986, 15.084], [4.862, 2.325, 23.388], [10.105, 2.372, 21.435], [9.729, 4.64, 16.393], [4.863, 4.766, 23.452], [9.91, 7.192, 19.24], [10.103, 7.623, 21.447], [8.36, 7.58, 23.408], [2.416, 9.292, 18.288], [6.611, 2.37, 21.434], [4.303, 7.375, 14.538], [8.362, 0.959, 21.919], [6.688, 4.354, 19.509], [4.864, 6.208, 21.93], [6.614, 3.618, 23.022], [4.512, 10.156, 16.553], [1.299, 6.6, 19.779], [1.208, 2.079, 14.538], [4.287, 9.896, 18.427], [3.112, 8.875, 23.025], [6.614, 5.095, 21.638], [1.364, 10.022, 23.447], [9.993, 2.364, 19.271], [4.861, 10.021, 23.448], [1.36, 7.58, 23.4], [8.364, 4.768, 23.454], [3.223, 5.978, 15.144], [3.217, 2.621, 19.33], [6.612, 8.874, 23.028], [1.44, 1.747, 19.728], [1.362, 6.209, 21.93], [6.613, -0.159, 21.634], [3.11, 7.619, 21.445], [8.137, 6.152, 19.886], [7.636, 2.251, 15.646], [10.253, 8.643, 17.736], [5.85, 1.783, 15.887], [6.25, 10.303, 16.285], [7.939, 3.139, 12.256], [9.893, 2.192, 13.96], [0.415, 3.469, 17.688], [7.892, 0.575, 16.54], [7.94, 7.626, 14.734], [7.008, 7.458, 13.186], [5.342, 3.247, 18.539], [10.278, 0.929, 17.799], [6.822, 6.559, 15.573], [4.746, 2.895, 16.773], [6.722, 9.028, 15.162], [2.561, 7.535, 11.982], [6.575, 5.809, 17.972], [5.14, 6.497, 12.008], [1.387, 0.363, 14.1], [5.562, 8.474, 13.954]]}, "run_times": ["melt and quench of 2 cells with the learned potential PET-MAD, 64 runs (164 atoms): 2,020 to 6,448 s each on 4 vCPUs (AMD EPYC, Intel Xeon).", "r²SCAN relaxation, 128 runs (164 atoms): 102 to 666 s each on 16 vCPUs (AMD EPYC, Intel Xeon).", "HSE06 single point, 4 runs (164 atoms): 408 to 1,128 s each on 16 vCPUs (AMD EPYC, Intel Xeon)."]}